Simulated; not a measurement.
{"formula": "Sb2O3", "space_group": "Pccn", "property": "point defect", "of": {"defect": "Cl on O's site", "site": ["O", "8e", 0.152, 0.0592, 0.8567]}, "method": {"name": "HSE06 supercell at one k-point, with the atoms held where r²SCAN left them after a search in PBEsol, and corrected for its size", "program": "VASP 6.6.1, with our DFT code for the band gap and the permittivities, and pydefect 0.10.1 for the correction"}, "notes": ["VASP then ran HSE06 on four of the defect's structures and on the perfect cell, with the atoms held. Those are the states that were stable in r²SCAN or might become so, and the hybrid hasn't tested any other charge. The valence-band top is the perfect cell's highest level, moved by r²SCAN's step from its k-point to the true top, and the gap of 3.2 eV is HSE06's by our DFT code. These values leave out spin–orbit coupling, which hardly changes the ground state's gap.", "Only the nearest neighbours are listed, so longer bonds may be left out.", "The remaining notes are on the crystal's structure and ground state.", "The gap in r²SCAN is typically 20 to 30% too narrow, by our tests."], "caution": "Some of these results are doubtful; see the notes after them.", "structure": {"cell": {"a": 5.029, "b": 12.519, "c": 5.438}, "sites": [["Sb", "8e", 0.0465, 0.1274, 0.1786], ["O", "4c", 0.25, 0.25, 0.0247], ["O", "8e", 0.152, 0.0592, 0.8567]], "relaxed_in": "r²SCAN", "starting_structure": "a measured one from the Crystallography Open Database"}, "values": {"host_band_gap_eV": 3.19, "stable_charges": [1, -1], "further_charges_may_be_stable": true, "transition_levels": [{"charges": "+1/-1", "above_valence_band_eV": 2.55, "below_conduction_band_eV": 0.65}]}, "ground_state": {"method": "r²SCAN", "program": "our DFT code", "energy_above_hull_meV_per_atom": 0, "magnetic_order": "none"}, "notes_on_the_results": {"notes": ["Charges from +1 to −1 were calculated, in a supercell of 80 atoms whose images lie 10.9 Å apart. There, at one mean-value k-point, away from Γ, VASP relaxed twelve defect structures with PBEsol, and then, with r²SCAN, the best at each charge that the defect held. A relaxation stops, often at its first step in the second functional, once it is predicted to gain under 4 meV more in the first or 8 meV in the second, and that gain is counted. One that runs out of steps may have up to 50 meV left. The size correction (after Kumagai and Oba) uses a static permittivity taken as 13 to over 200 by axis. In our DFT code's perturbation theory with r²SCAN a polar vibration is too near zero in frequency to fix the permittivity, and that vibration is taken as real and very soft. Of two sites it is on the one that is lowest at a charge of +1, by 0.24 eV in PBEsol. Its other charges were started only there, and on another site its levels may differ.", "As the Fermi level rises through the gap, the defect's charge goes from +1 to −1. (+1/−1) lies 2.55 eV above the valence-band top and 0.65 eV below the conduction-band bottom. It takes more than one electron at once, but there the charge 0 lies 0.00 eV higher, so near that a negative U isn't shown.", "Counting from the valence-band top, the study from r²SCAN's energies, in the same gap, has (+1/0) at 2.21 eV; (0/−1) unsettled at 2.69 eV. That study's energy at a charge of 0 isn't plain r²SCAN's, whose self-interaction tends to spread a carrier. The trapped electron's energy is taken from its orbital, as calculated in the same structure without that carrier. Not all of that study's levels are settled.", "At a charge of +1, it has 3 Sb at 2.46 to 2.93 Å and 2 O at 2.90 to 2.97 Å, where O had 3 Sb at 1.99 to 2.55 Å and 2 O at 2.60 to 2.64 Å, and lies 0.3 Å off the site. At a charge of −1, it has 3 Sb at 2.56 to 3.01 Å and 3 O at 2.88 to 3.04 Å, where O had 3 Sb at 1.99 to 2.55 Å and 3 O at 2.60 to 2.89 Å, and lies 0.3 Å off the site, and one Sb atom has moved 1.0 Å away from the defect's site.", "With self-interaction taken out, the study in r²SCAN traps an electron 0.98 eV from the conduction-band bottom, at a charge of 0. Methods can differ by half an eV or more on such a carrier, even on one structure.", "HSE06 often makes so wide a gap too narrow, by a few tenths of an eV or, in the widest, by over 2 eV, so levels may lie further from one edge or both than is given, and one just inside the true gap may be missed.", "Another form of this crystal is 2 meV per atom lower, so this one may be unstable to a distortion that this supercell can't hold."], "on_the_method": {"known_error": "Twenty donors' levels were 0.13 eV from measured ones on average, but the eight deeper than 0.1 eV were 0.3 off and the worst 1.2."}}, "run_times": {"this_property": ["Our DFT code, r²SCAN single point, 2 runs (20 atoms): 15 s (36 k-points) and 28 s (120 k-points) on 4 vCPUs (AMD EPYC).", "Our DFT code, HSE06 single point (20 atoms, 36 k-points): 77 s on 16 vCPUs (AMD EPYC).", "Our DFT code, r²SCAN single point with band energies (20 atoms, 64 k-points, bands at 4 k-points): 23 s on 4 vCPUs (AMD EPYC).", "Our DFT code, r²SCAN DFPT Γ-point phonons, permittivity and Born charges with their ground state (20 atoms, 48 k-points, further k-points of its own for the field's response): 67 s on 16 vCPUs (AMD EPYC).", "Our DFT code, r²SCAN DFPT Γ-point phonons with their ground state (20 atoms, 160 k-points): 1.9 min on 16 vCPUs (AMD EPYC).", "pydefect, finite-size charge corrections, 19 runs: 2 to 4 s each on 4 vCPUs, summing to 58 s.", "Its runs, timed or not, include those on the perfect crystal, and the semilocal search for the defect's structures."]}}